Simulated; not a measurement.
{"formula": "Zr2N", "space_group": "R-3m", "property": "plasma frequency and Fermi velocity", "method": {"name": "r²SCAN", "program": "The DFT code and BoltzTraP2 26.3.1", "known_error": "In our tests on 28 metals, its plasma frequencies missed the measured ones by 13% in the median and were mostly too high, most of all in the magnets Fe and FeSn, at 1.7 and 2.6 times the measured."}, "notes": ["BoltzTraP2 interpolated the bands from 515 irreducible k-points. The sums over the Fermi surface are at 300 K, without spin–orbit coupling. The plasma frequency is Drude's, unscreened. All electrons are taken to have one mean free path λ, which isn't calculated. Correlations that make electrons heavier are left out.", "These are the figures of the magnetic order that is given, and can change much with that order."], "caution": "The crystal's structure or ground state is in some doubt; see the notes after the results.", "structure": {"cell": {"a": 3.28, "c": 15.842}, "sites": [["Zr", "6c", 0, 0, 0.2549], ["N", "3a", 0, 0, 0]], "relaxed_in": "r²SCAN", "starting_structure": "a calculated one from the Alexandria database"}, "values": {"plasma_frequency_eV": 3.51, "rms_fermi_velocity_1e5_m_per_s": 4.8, "resistivity_times_mean_free_path_1e-16_ohm_m2": 20.2, "lowest_plasma_frequency_eV": 2.25, "highest_plasma_frequency_eV": 4.0, "resistivity_times_mean_free_path_along_best_axis_1e-16_ohm_m2": 15.9, "resistivity_times_mean_free_path_along_worst_axis_1e-16_ohm_m2": 44.3}, "ground_state": {"method": "r²SCAN", "program": "dft", "energy_above_hull_meV_per_atom": 76, "magnetic_order": "antiferromagnetic"}, "notes_on_the_results": {"notes": ["The plasma frequency is 4.00 eV in the ab plane and 2.25 along c, with a root mean square of 3.51. On their own k-mesh, these sums have 0.34 states per eV and atom at the Fermi level.", "The resistivity times λ is 15.9 × 10⁻¹⁶ Ω m² in the ab plane and 44.3 along c, with a harmonic mean of 20.2.", "The remaining notes are on the crystal's structure and ground state.", "The crystal lies 76 meV per atom above another structure of this formula, one from the Materials Project in space group P4_2/mnm.", "Only some starts reach its moments, and DFT often gives such a metal moments that the real one lacks, so this one's may not be real."]}, "run_times": {"this_property": ["r²SCAN single point with band energies, 5 runs (6 atoms, 2,000 k-points, spin-polarised): from 9 s (bands at 88 k-points) to 16 s (bands at 515 k-points) on 16 vCPUs, summing to 56 s.", "BoltzTraP2, band interpolation and Boltzmann transport, 3 runs (6 atoms, 10 bands): from 6 s (88 irreducible k-points) to 10 s (515 irreducible k-points) on 4 vCPUs (AMD EPYC), summing to 23 s.", "Together these used 16 vCPU-minutes."]}}